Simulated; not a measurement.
{"layers_of": "Br", "formula": "Br", "series": "Only the coverage changes.", "face": "TiN(100)", "about": "Part of a network of reactions for the thermal atomic layer deposition of TiN on itself. The slab was cut from the crystal at rev-vdW-DF2's lattice (a = 4.230 Å), and is 6.4 Å thick, with its lowest 50% of atoms held and N and Ti outermost. In rev-vdW-DF2 it had the lowest surface energy of 6 endings with the film's own formula, of 6 low-index faces that aren't polar, each in its smallest cell. In rev-vdW-DF2's tests of this slab with Cl, CO and an adatom, a finer k-mesh than the energies' moved an energy of adsorption by up to 0.03 eV (1.4%), a wider cell (where the site was the same) by 0.010 eV (0.5%), and more held layers by 0.12 eV (6.2%), where the percentages are of those energies' mean size. Its low work function can bring the program's warning of density in the vacuum, but 7.5 Å more vacuum moved the energies of NH₃, NH₂ and Br by under 0.001 eV (0.1% of their binding). Vibrations are taken on a rigid slab, so by the reduced mass the stretch of a bond to one of its N, other than H's, can be a quarter or more too low.", "method": "Plane-wave PAW DFT in our DFT code. rev-vdW-DF2 made the structures and vibrations, from starts that learned potentials proposed, and r²SCAN+rVV10, optB88-vdW and RPBE are single points on those structures. optB88-vdW is close kin to rev-vdW-DF2, so their agreement shows little. RPBE has no dispersion, so it binds large fragments too weakly, to the slab and to each other. A star marks what is adsorbed. Energies are electronic, with no zero-point energy unless they say so. PET-MAD ran with D3 dispersion. The slab is Ti48N48, with its lowest 48 atoms held, in a cell of 1.07 nm² by 22.5 Å, with a dipole correction. Its k-mesh is 2×2 shifted for structures and 3×3 for energies, which are extrapolated from a Gaussian smearing of 0.2 eV. Each energy had a search for lower electronic states. rev-vdW-DF2's also tested for a magnet, and the other methods have spin only where it found one. Each layer is the lowest that was found with every copy whole and touching the slab, and with no atom of the slab over about 1.8 Å from its site. It has to repeat with the cell, so an order that doesn't fit is missed. Copies may not come within bonding distance, of about 1.25 single bonds, except by metal, Si or B atoms, or as bare P. Nothing here tests a layer against breaking up, or against a compound of the film.", "known_errors": ["Against 9 binding energies of H, O and small molecules on Ru, Rh and Ir, derived from measurements, the mean absolute error was 0.33 eV (29% of the mean size) in rev-vdW-DF2, 0.49 (43%) in r²SCAN+rVV10, 0.33 (29%) in optB88-vdW and 0.29 (25%) in RPBE. In rev-vdW-DF2, all of them were too strong. RPBE's error is mostly that of NH₃ and two alkanes, which it binds too weakly or not at all. In rev-vdW-DF2, 7 differences between them of over 0.2 eV (0.61 on average) were 25% off, and 100% had the right sign. So rev-vdW-DF2 missed our pass mark (0.2 eV and 25%, with differences under 50% off and 85% right in sign). Trends between faces are barely tested. No measured case had a halogen, a precursor or a large ligand, or was on Mo or a compound.", "Against the 7 densest layers seen in vacuum on Ru and Rh, the mean absolute error was 0.10 of a layer (17% of the mean size) in rev-vdW-DF2, 0.14 (23%) in r²SCAN+rVV10, 0.10 (17%) in optB88-vdW and 0.08 (14%) in RPBE. Ours end where one more molecule binds by under 30 kT, partly at assumed temperatures, and Cl's and Br's were 56% and 31% too dense in rev-vdW-DF2, though slow sticking may limit the measured ones. Against 2 measured falls of binding with coverage on Ru, the mean absolute error was 0.18 eV (41% of the mean size) in rev-vdW-DF2, 0.15 (34%) in r²SCAN+rVV10, 0.18 (40%) in optB88-vdW and 0.07 (16%) in RPBE. So rev-vdW-DF2 met our pass mark (20% in the layers, and 0.2 eV and 50% in the falls). No measured case was of a large ligand, or on Mo or a compound.", "For 42 random fragments and faces, a search twice as long from another seed differed by 0.010 eV a copy on average over 216 counts (4% of their mean change with coverage), and 0.24 at worst, where no atom of the slab had moved by over 0.8 Å. Where one had, it was 0.037 eV a copy on average over 69 counts (11% of their mean change with coverage), and 0.23 at worst.", "In 54 random cases with no spin in the narrower cells, VASP's r²SCAN+rVV10 gave the changes in a copy's mean energy with coverage within 0.011 eV of this program's on average (2.4% of their mean size), and 0.05 eV at worst."], "search": "At each count the learned potential PET-MAD began 64 to 80 relaxations, of ordered and random arrangements and of changes to the lowest. Another learned potential also ranked the lowest, with short anneals. DFT relaxed up to 4 of each count, and a lower one may exist.", "reaction": "½ Br2(g) → Br*", "how_to_read": "A further copy's energy is the mean for those added since the row before. Structures have z from the clean slab's highest atom. Only the last listed copy vibrates, with everything else still, and it needn't be a typical one.", "clean_face_in_rev-vdW-DF2": {"sides_Å": [[10.78, 0.0], [-4.15, 9.96]], "repeats_of_its_smallest_cell": 12, "work_function_eV": 3.17, "highest_atoms_Å": "Ti 2.91 7.05 -2.17; Ti 5.40 5.39 -2.17; Ti 7.89 3.73 -2.17; Ti -1.24 6.22 -2.17; Ti 1.25 4.56 -2.17; Ti 3.74 2.90 -2.17; Ti 6.23 1.24 -2.17; Ti 4.57 9.54 -2.17; Ti -0.40 2.08 -2.17; Ti 2.08 0.42 -2.17; Ti 0.42 8.71 -2.17; Ti 7.06 7.88 -2.17; N 2.50 9.13 -2.15; N 4.99 7.47 -2.14; N 7.48 5.81 -2.15; N -1.65 8.30 -2.14; N 0.84 6.64 -2.14; N 3.33 4.98 -2.15; N 5.82 3.32 -2.14; N 8.31 1.66 -2.14; N -0.82 4.15 -2.15; N 1.67 2.49 -2.15; N 4.16 0.83 -2.15; N 0.01 0.00 -2.14; Ti 2.50 9.13 -0.15; Ti 4.99 7.47 -0.15; Ti 7.48 5.81 -0.15; Ti -1.65 8.30 -0.15; Ti 0.84 6.64 -0.15; Ti 3.33 4.98 -0.15; Ti 5.82 3.32 -0.15; Ti 8.31 1.66 -0.15; Ti -0.82 4.15 -0.15; Ti 1.67 2.49 -0.15; Ti 4.16 0.83 -0.15; Ti 0.01 0.00 -0.15; N 2.91 7.05 0.00; N 5.40 5.39 0.00; N 7.89 3.73 0.00; N -1.23 6.22 0.00; N 1.25 4.56 0.00; N 3.74 2.90 0.00; N 6.23 1.24 0.00; N 4.57 9.54 0.00; N -0.41 2.07 0.00; N 2.08 0.41 0.00; N 0.42 8.71 0.00; N 7.06 7.88 0.00"}, "layers": [{"copies": 1, "per_nm²": 0.9, "each_further_copy_eV": {"rev-vdW-DF2": -2.24, "r²SCAN+rVV10": -2.6, "optB88-vdW": -2.34, "RPBE": -1.99, "range": "0.61 eV, 27% of their mean size (0.36 eV without RPBE)", "signs": "agree"}, "in_rev-vdW-DF2": {"copies_by_their_bonds": {"Br to 1 Ti": 1}, "bonds_to_the_slab_Å": {"Br–Ti": "2.54"}, "mean_bader_charge_e": -0.66, "work_function_eV": 4.21, "largest_move_of_a_slab_atom_Å": 0.19, "the_last_copy's_wavenumbers_cm-1": "45 46 153", "structure_Å": "Br 1.67 2.49 2.58"}}, {"copies": 2, "per_nm²": 1.9, "each_further_copy_eV": {"rev-vdW-DF2": -2.07, "r²SCAN+rVV10": -2.39, "optB88-vdW": -2.16, "RPBE": -1.76, "range": "0.63 eV, 30% of their mean size (0.32 eV without RPBE)", "signs": "agree"}, "mean_of_all_copies_eV": {"rev-vdW-DF2": -2.15, "r²SCAN+rVV10": -2.49, "optB88-vdW": -2.25, "RPBE": -1.87}, "in_rev-vdW-DF2": {"copies_by_their_bonds": {"Br to 1 Ti": 2}, "bonds_to_the_slab_Å": {"Br–Ti": "2.50"}, "to_the_nearest_other_copy_Å": "6.00", "mean_bader_charge_e": -0.61, "work_function_eV": 4.96, "largest_move_of_a_slab_atom_Å": 0.21, "the_last_copy's_wavenumbers_cm-1": "47 47 162", "structure_Å": "Br 1.68 2.49 2.56; Br 7.47 5.81 2.56"}}, {"copies": 3, "per_nm²": 2.8, "each_further_copy_eV": {"rev-vdW-DF2": -1.96, "r²SCAN+rVV10": -2.25, "optB88-vdW": -2.05, "RPBE": -1.62, "range": "0.63 eV, 32% of their mean size (0.29 eV without RPBE)", "signs": "agree"}, "mean_of_all_copies_eV": {"rev-vdW-DF2": -2.09, "r²SCAN+rVV10": -2.41, "optB88-vdW": -2.18, "RPBE": -1.79}, "in_rev-vdW-DF2": {"copies_by_their_bonds": {"Br to 1 Ti": 3}, "bonds_to_the_slab_Å": {"Br–Ti": "2.48"}, "to_the_nearest_other_copy_Å": "5.98", "mean_bader_charge_e": -0.58, "work_function_eV": 5.49, "largest_move_of_a_slab_atom_Å": 0.23, "the_last_copy's_wavenumbers_cm-1": "48 48 170", "structure_Å": "Br 0.00 0.00 2.55; Br 5.81 3.32 2.55; Br 0.83 6.64 2.55"}}, {"copies": 4, "per_nm²": 3.7, "each_further_copy_eV": {"rev-vdW-DF2": -1.89, "r²SCAN+rVV10": -2.17, "optB88-vdW": -2.0, "RPBE": -1.43, "range": "0.74 eV, 40% of their mean size (0.28 eV without RPBE)", "signs": "agree"}, "mean_of_all_copies_eV": {"rev-vdW-DF2": -2.04, "r²SCAN+rVV10": -2.35, "optB88-vdW": -2.14, "RPBE": -1.7}, "in_rev-vdW-DF2": {"copies_by_their_bonds": {"Br to 1 Ti": 4}, "bonds_to_the_slab_Å": {"Br–Ti": "2.44"}, "to_the_nearest_other_copy_Å": "4.23", "mean_bader_charge_e": -0.53, "work_function_eV": 5.65, "largest_move_of_a_slab_atom_Å": 0.25, "the_last_copy's_wavenumbers_cm-1": "51 51 176", "structure_Å": "Br 4.99 7.47 2.54; Br -1.65 8.30 2.54; Br 8.31 1.66 2.54; Br 1.67 2.49 2.54"}}, {"copies": 6, "per_nm²": 5.6, "each_further_copy_eV": {"rev-vdW-DF2": -1.73, "r²SCAN+rVV10": -1.98, "optB88-vdW": -1.83, "RPBE": -1.19, "range": "0.79 eV, 47% of their mean size (0.25 eV without RPBE)", "signs": "agree"}, "mean_of_all_copies_eV": {"rev-vdW-DF2": -1.93, "r²SCAN+rVV10": -2.23, "optB88-vdW": -2.03, "RPBE": -1.53}, "in_rev-vdW-DF2": {"copies_by_their_bonds": {"Br to 1 Ti": 6}, "bonds_to_the_slab_Å": {"Br–Ti": "2.40 to 2.42"}, "to_the_nearest_other_copy_Å": "3.64 to 4.01", "mean_bader_charge_e": -0.48, "work_function_eV": 5.9, "largest_move_of_a_slab_atom_Å": 0.26, "the_last_copy's_wavenumbers_cm-1": "56 57 186", "structure_Å": "Br 10.52 0.18 2.51; Br 3.06 5.16 2.51; Br 6.09 3.14 2.51; Br -1.38 8.11 2.51; Br 2.50 9.13 2.52; Br -0.82 4.15 2.52"}}, {"copies": 7, "per_nm²": 6.5, "each_further_copy_eV": {"rev-vdW-DF2": -1.33, "r²SCAN+rVV10": -1.55, "optB88-vdW": -1.42, "RPBE": -0.65, "range": "0.90 eV, 73% of their mean size (0.22 eV without RPBE)", "signs": "agree"}, "mean_of_all_copies_eV": {"rev-vdW-DF2": -1.85, "r²SCAN+rVV10": -2.13, "optB88-vdW": -1.95, "RPBE": -1.4}, "in_rev-vdW-DF2": {"copies_by_their_bonds": {"Br to 1 Ti": 7}, "bonds_to_the_slab_Å": {"Br–Ti": "2.40 to 2.43"}, "to_the_nearest_other_copy_Å": "3.50 to 3.76", "mean_bader_charge_e": -0.45, "work_function_eV": 5.96, "largest_move_of_a_slab_atom_Å": 0.28, "the_last_copy's_wavenumbers_cm-1": "61 95 183", "structure_Å": "Br -1.59 8.26 2.49; Br 6.03 3.18 2.51; Br 1.68 1.96 2.49; Br -1.05 4.34 2.50; Br 5.48 7.66 2.49; Br 2.23 9.27 2.50; Br 2.99 5.21 2.50"}}, {"copies": 8, "per_nm²": 7.5, "each_further_copy_eV": {"rev-vdW-DF2": -1.26, "r²SCAN+rVV10": -1.47, "optB88-vdW": -1.35, "RPBE": -0.52, "range": "0.95 eV, 83% of their mean size (0.21 eV without RPBE)", "signs": "agree"}, "mean_of_all_copies_eV": {"rev-vdW-DF2": -1.78, "r²SCAN+rVV10": -2.05, "optB88-vdW": -1.87, "RPBE": -1.29}, "in_rev-vdW-DF2": {"copies_by_their_bonds": {"Br to 1 Ti": 8}, "bonds_to_the_slab_Å": {"Br–Ti": "2.38 to 2.42"}, "to_the_nearest_other_copy_Å": "3.50 to 3.73", "mean_bader_charge_e": -0.44, "work_function_eV": 5.96, "largest_move_of_a_slab_atom_Å": 0.3, "the_last_copy's_wavenumbers_cm-1": "71 98 181", "structure_Å": "Br -0.83 4.65 2.48; Br -1.65 8.30 2.48; Br 8.74 1.37 2.47; Br 5.82 3.32 2.53; Br 5.46 7.65 2.48; Br 2.03 8.94 2.48; Br 1.68 1.98 2.48; Br 2.90 5.26 2.48"}}, {"copies": 9, "per_nm²": 8.4, "each_further_copy_eV": {"rev-vdW-DF2": -0.84, "r²SCAN+rVV10": -1.04, "optB88-vdW": -0.9, "RPBE": -0.01, "range": "1.03 eV, 148% of their mean size (0.20 eV without RPBE)", "signs": "too near zero to tell"}, "mean_of_all_copies_eV": {"rev-vdW-DF2": -1.67, "r²SCAN+rVV10": -1.94, "optB88-vdW": -1.76, "RPBE": -1.15}, "in_rev-vdW-DF2": {"copies_by_their_bonds": {"Br to 1 Ti": 7, "Br to 2 Ti": 2}, "bonds_to_the_slab_Å": {"Br–Ti": "2.39 to 2.71"}, "to_the_nearest_other_copy_Å": "3.39 to 3.73", "mean_bader_charge_e": -0.43, "work_function_eV": 5.92, "largest_move_of_a_slab_atom_Å": 0.58, "the_last_copy_is_bonded": "Br to 1 Ti", "the_last_copy's_wavenumbers_cm-1": "68 98 177", "structure_Å": "Br 1.78 8.04 2.38; Br -0.10 5.23 2.38; Br 4.60 1.27 2.46; Br 7.24 5.23 2.46; Br 8.31 1.66 2.48; Br -1.88 8.45 2.47; Br 1.23 2.05 2.46; Br 3.56 4.82 2.47; Br 5.23 8.04 2.46"}}, {"copies": 10, "per_nm²": 9.3, "each_further_copy_eV": {"rev-vdW-DF2": 0.18, "r²SCAN+rVV10": 0.27, "optB88-vdW": 0.19, "RPBE": 1.1, "range": "0.92 eV, 211% of their mean size (0.09 eV without RPBE)", "signs": "agree"}, "mean_of_all_copies_eV": {"rev-vdW-DF2": -1.49, "r²SCAN+rVV10": -1.72, "optB88-vdW": -1.57, "RPBE": -0.93}, "in_rev-vdW-DF2": {"copies_by_their_bonds": {"Br to 1 Ti": 10}, "bonds_to_the_slab_Å": {"Br–Ti": "2.37 to 2.47"}, "to_the_nearest_other_copy_Å": "2.99 to 3.25", "mean_bader_charge_e": -0.38, "work_function_eV": 5.82, "largest_move_of_a_slab_atom_Å": 0.28, "the_last_copy's_wavenumbers_cm-1": "78 116 175", "structure_Å": "Br -2.09 7.99 2.47; Br 0.88 6.75 2.50; Br 3.47 4.87 2.49; Br 10.26 0.37 2.44; Br -1.35 4.22 2.44; Br 5.52 7.10 2.44; Br 4.12 0.72 2.50; Br 6.34 3.24 2.44; Br 1.53 2.60 2.49; Br 7.09 -0.53 2.47"}}, {"copies": 12, "per_nm²": 11.2, "each_further_copy_eV": {"rev-vdW-DF2": 0.12, "r²SCAN+rVV10": -0.01, "optB88-vdW": 0.15, "RPBE": 1.06, "range": "1.07 eV, 319% of their mean size (0.16 eV without RPBE)", "signs": "too near zero to tell"}, "mean_of_all_copies_eV": {"rev-vdW-DF2": -1.22, "r²SCAN+rVV10": -1.43, "optB88-vdW": -1.28, "RPBE": -0.59}, "in_rev-vdW-DF2": {"copies_by_their_bonds": {"Br to 1 Ti": 6, "Br to 2 Ti": 6}, "bonds_to_the_slab_Å": {"Br–Ti": "2.45 to 2.57"}, "to_the_nearest_other_copy_Å": "2.99", "mean_bader_charge_e": -0.37, "work_function_eV": 5.33, "largest_move_of_a_slab_atom_Å": 0.42, "the_last_copy_is_bonded": "Br to 1 Ti", "the_last_copy's_wavenumbers_cm-1": "117 137 145", "structure_Å": "Br 4.99 7.47 2.45; Br -2.89 9.13 2.36; Br -0.40 7.47 2.36; Br 4.57 4.15 2.36; Br 7.06 2.49 2.36; Br 9.55 0.83 2.36; Br 2.08 5.81 2.36; Br 1.67 2.49 2.45; Br 4.16 0.83 2.45; Br 2.50 9.13 2.45; Br -0.82 4.15 2.45; Br 7.48 5.81 2.45"}}], "denser_layers": "With 13 copies PET-MAD's relaxations left no such layer: two copies came within bonding distance (29 starts); a copy rose out of contact with the slab (3 starts). DFT didn't try that count. So the last row is where the search ended, and a real layer may saturate before or after it.", "whether_the_methods_agree_on_further_copies": {"margin_eV": 0.05, "on_each_member's_sign": {"agree": 8, "disagree": 0, "too_close_to_tell": 2}, "on_each_pair's_order": {"agree": 44, "disagree": 0, "too_close_to_tell": 1}}, "run_times": ["a search for a fragment's layers with the learned potential PET-MAD (110 atoms): 1,468 s on 16 vCPUs (Intel Xeon).", "anneals by molecular dynamics, and relaxations with a learned potential, and not DFT, 10 runs (97 to 108 atoms): 91 to 223 s each on one shared H100.", "relaxations with a learned potential, and not DFT, 10 runs (97 to 108 atoms): 1 to 2 s each on one shared H100.", "rev-vdW-DF2 relaxation of a slab in our DFT code, 37 runs (96 to 108 atoms): 37 to 206 s each on 16 vCPUs (AMD EPYC, Intel Xeon).", "rev-vdW-DF2 single point on a slab in our DFT code, with a search for lower electronic states, 12 runs (96 to 108 atoms): 50 to 393 s each on 16 vCPUs (AMD EPYC, Intel Xeon).", "r²SCAN+rVV10 single point on a slab in our DFT code, with a search for lower electronic states, 11 runs (96 to 108 atoms): 131 to 833 s each on 16 vCPUs (AMD EPYC, Intel Xeon).", "optB88-vdW single point on a slab in our DFT code, with a search for lower electronic states, 11 runs (96 to 108 atoms): 41 to 192 s each on 16 vCPUs (AMD EPYC, Intel Xeon).", "RPBE single point on a slab in our DFT code, with a search for lower electronic states, 11 runs (96 to 108 atoms): 37 to 107 s each on 16 vCPUs (AMD EPYC, Intel Xeon).", "rev-vdW-DF2 force constants of an adsorbate by finite differences in our DFT code, 10 runs (97 to 108 atoms): 69 to 340 s each on 16 vCPUs (AMD EPYC, Intel Xeon)."]}